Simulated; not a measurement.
{"stack_from_the_bottom_up": "C54 TiSi2(001) | TiN(001)", "subject": "The electrical resistance and the adhesion of a clean, sharp join of two conductors, as at the floor of a via in a chip's wiring.", "series": ["Sharp joins of C54 TiSi2 and TiN (what changes is their faces or their orientation, and with those the strains of the match)", "Sharp joins with C54 TiSi2(001) (what changes is the other conductor, and with it the match of the lattices)", "Sharp joins with TiN(001) (what changes is the other conductor, and with it the match of the lattices)"], "method": {"structure": "Plane-wave PAW r²SCAN in our DFT code, at 0 K, with a smooth cutoff centred on 510 eV and no spin–orbit coupling. The slab has 255 atoms and 136 Å², with vacuum beyond it and a dipole correction. Its crystals share one plane lattice, at which each bulk was relaxed along the normal. Each lead's outer planes keep that bulk's spacing, and the upper ones move as one block. The rest was relaxed with 8 k-points in the plane and 0.2 eV of Gaussian smearing, without spin.", "search": "The learned potentials PET-MAD-XS and PET-MAD proposed forms, in 1,260 relaxations and short anneals. Those varied each crystal's translation and twin, and the number of each lead's atoms at its face (by whole formula units), which come from or go to its bulk. The first, independent searches ended 0.04 and 0.05 J/m² over PET-MAD's lowest, and others went on from their forms, so a lower one may well exist. r²SCAN relaxed 8 forms, and the lowest that kept both leads' crystals whole is given, whose start PET-MAD had put 0.04 J/m² over its own. The faces, their terminations and orientation, and the repeat were chosen, and not searched. The interfaces were kept sharp, so mixing and reaction weren't tried.", "resistance": "Landauer transmission at zero bias between two semi-infinite perfect crystals, from plane-wave PAW DFT in our DFT code, in r²SCAN, PBEsol and LAK (the meta-GGA of Lebeda, Aschebrock and Kümmel), all on one structure. The junction's potential comes from a slab of 510 atoms, with about 15 Å or more of each crystal, k-points that span 38 Å or more, a Gaussian smearing of 0.1 eV and no search for lower electronic states. Each crystal's potential comes from a bulk run of its own. The plane waves fade out smoothly around 510 eV in r²SCAN, 480 eV in PBEsol and 570 eV in LAK. The conductance per area, G, is averaged over the electrons' energies at 300 K, with the atoms at rest, and is summed over 52 inequivalent k-points in r²SCAN, on a fixed mesh of 10×10. With G₁ and G₂ the perfect crystals' ballistic conductances, the specific resistance is 1/G − (1/G₁ + 1/G₂)/2, a formula that takes the arriving electrons' directions to be randomised. 1 fΩ m² is 10⁻¹⁵ Ω m².", "adhesion": "The work of adhesion parts two materials. A bare lead is left with a perfect, pure face, for which any atoms come from or go to its bulk. Each half keeps the stack's plane lattice, and was shaken and relaxed by r²SCAN, with no search for reconstructions. The energies are single points with 12 k-points and 0.15 eV of smearing, extrapolated to none, each with a search for lower electronic states, which tries other magnetic orders in r²SCAN only. PBEsol and RPBE use r²SCAN's structures, scaled evenly to their own mean volume of the two leads."}, "checks_and_errors": {"resistance": "This method missed its lab check. On sharp joins of 27 pairs of elemental metals, the main method differed from the resistances measured in cold, mostly sputtered multilayers by a factor of 1.8 on average, with 16 too high, and several off by over threefold. A magnet counted by a quarter of the sum of its two spins' resistances. Without the 4 pairs that mix most in those samples the mean factor was 1.6. Where two pairs' measurements differ by over 75%, it ordered them rightly 83% of the time. Through a layer of h-BN it was many orders of magnitude under the one measurement, whose transferred sheet may not have been in clean contact. We found no usable measurement for a conducting liner, a residue or a compound's join. As a second code, SIESTA with TBtrans repeated 88 of our smaller junctions in PBEsol, on the same structures and by the same formula. Of those, 53 had a liner or residue, and 81 were drawn at random. It gave no result on 2 more. It hadn't finished 2 more. Our DFT code's whole resistance differed from SIESTA's by a median 1.9%, and by at most 17%.", "adhesion": "Works of adhesion missed our lab check, on 12 similar pairs, nearly all with Cu. Clean cells at 0 K differed from the measurements, most of which were made hot, by 99% of their size on average (10 too high).", "our_tests_of_these_stacks": "In 12 stacks, longer leads with refined k-points moved the resistance by under 4%, but by 9% through graphene. In eight, denser k-points moved the work by under 1%. Relaxing 4 Å more of each lead moved the work by up to 3%, and the resistance by up to 4% in six joins and by 5, 9 and 21% through three crystalline films. In 12 joins drawn at random, a search of twice the effort from another seed found a form over 0.01 J/m² lower once, by 0.02 J/m². Another orientation can change both values far more. ", "limits": "A real join is often rough, mixed or contaminated. A small repeat has no widely spaced misfit dislocations, and fixes the crystals' orientation and strain."}, "layers_in_r²SCAN": {"lower TiSi2": {"crystal": "C54", "axes_of_its_indices_A": [4.8, 8.2, 8.5], "surface_cells": 7, "principal_strains_in_the_plane_percent": [0.2, -1.4], "strain_along_the_normal_percent": 0.1}, "upper TiN": {"crystal": "rock salt", "surface_cells": 15, "principal_strains_in_the_plane_percent": [1.5, -0.2], "strain_along_the_normal_percent": -0.3, "least_angle_between_its_closest_rows_of_metal_or_Si_atoms_and_those_of_the_crystal_below_deg": 2}, "atoms_added_to_the_lower_and_the_upper_lead's_perfect_face": [0, 0]}, "resistance": {"by_method": {"r²SCAN": {"specific_resistance_fOhm_m2": 2.09, "conductance_per_fOhm_m2": 0.2877, "perfect_crystal's_ballistic_conductance_per_fOhm_m2": {"lower TiSi2": 0.533, "upper TiN": 1.12}, "percent_of_channels_reflected": {"lower TiSi2": 46.0, "upper TiN": 74.4}, "percent_that_must_reflect_for_want_of_a_channel_at_the_same_wavevector_of_this_cell": {"lower TiSi2": 0.0, "upper TiN": 53.0}, "change_in_the_resistance_on_every_other_k_point_percent": -0.3}, "PBEsol": {"specific_resistance_fOhm_m2": 2.08, "conductance_per_fOhm_m2": 0.2886, "perfect_crystal's_ballistic_conductance_per_fOhm_m2": {"lower TiSi2": 0.532, "upper TiN": 1.12}, "percent_of_channels_reflected": {"lower TiSi2": 45.7, "upper TiN": 74.1}, "percent_that_must_reflect_for_want_of_a_channel_at_the_same_wavevector_of_this_cell": {"lower TiSi2": 0.0, "upper TiN": 52.0}, "change_in_the_resistance_on_every_other_k_point_percent": -0.4}, "LAK": {"specific_resistance_fOhm_m2": 2.08, "conductance_per_fOhm_m2": 0.2893, "perfect_crystal's_ballistic_conductance_per_fOhm_m2": {"lower TiSi2": 0.536, "upper TiN": 1.13}, "percent_of_channels_reflected": {"lower TiSi2": 46.0, "upper TiN": 74.4}, "percent_that_must_reflect_for_want_of_a_channel_at_the_same_wavevector_of_this_cell": {"lower TiSi2": 0.0, "upper TiN": 52.0}, "change_in_the_resistance_on_every_other_k_point_percent": -0.4}}, "range_across_methods_as_percent_of_their_mean": 0.8, "what_it_adds_to_a_via_of_10_by_10_nm_in_r²SCAN_ohm": 20.9, "specific_resistance_if_the_join_scattered_every_electron_at_random_from_r²SCAN's_leads_fOhm_m2": 1.38}, "adhesion": {"lower TiSi2 | upper TiN": {"work_of_adhesion_J_m2": {"r²SCAN": 1.38, "PBEsol": 1.54, "RPBE": 0.93}, "work_functions_of_the_parted_faces_in_r²SCAN_eV": {"lower half": 3.78, "upper half": 2.77}}}, "other_low_forms": [{"r²SCAN_energy_over_the_given_form_J_m2": 0.016, "r²SCAN_specific_resistance_fOhm_m2": 2.08}], "with_copper_for_comparison": {"Cu(111) | C54 TiSi2(001)": {"specific_resistance_fOhm_m2": {"r²SCAN": 1.87, "PBEsol": 1.87, "LAK": 1.88}, "work_of_adhesion_J_m2": {"r²SCAN": 2.52, "PBEsol": 2.77, "RPBE": 1.93}}, "TiN(001) | Cu(111)": {"specific_resistance_fOhm_m2": {"r²SCAN": 1.51, "PBEsol": 1.48, "LAK": 1.51}, "work_of_adhesion_J_m2": {"r²SCAN": 1.32, "PBEsol": 1.43, "RPBE": 0.7}}}, "bonds_and_charges_in_r²SCAN": {"lower TiSi2 | upper TiN": {"spacing_of_the_two_first_layers_A": 2.49, "their_ranges_of_heights_A": [0.78, 0.38], "pairs_of_the_two_materials": {"Si-N": {"shortest_A": 2.72}, "Si-Ti": {"shortest_A": 2.6, "within_3.07_A": {"per_nm2": 12.5, "mean_A": 2.78}}, "Ti-N": {"shortest_A": 2.01, "within_2.59_A": {"per_nm2": 4.4, "mean_A": 2.23}}, "Ti-Ti": {"shortest_A": 2.78, "within_3.48_A": {"per_nm2": 16.9, "mean_A": 3.08}}}, "atoms_at_the_interface": {"lower TiSi2": {"Si": {"atoms": 14, "mean_bader_charge_e": -0.71}, "Ti": {"atoms": 7, "mean_bader_charge_e": 1.26}}, "upper TiN": {"Ti": {"atoms": 15, "mean_bader_charge_e": 1.76}, "N": {"atoms": 15, "mean_bader_charge_e": -1.76}}}}, "the leads' deeper relaxed planes": {"lower TiSi2": {"Si": {"atoms": 28, "mean_bader_charge_e": -0.59}, "Ti": {"atoms": 14, "mean_bader_charge_e": 1.24}}, "upper TiN": {"Ti": {"atoms": 30, "mean_bader_charge_e": 1.84}, "N": {"atoms": 30, "mean_bader_charge_e": -1.82}}}, "net_bader_charge_e_per_nm2": {"lower TiSi2": -0.2, "upper TiN": 0.2}}, "notes": ["r²SCAN found moments of up to 0.4 μB in the lower half, counting the slab's far faces. The other methods' single points lost them, so those moments may be an artefact of r²SCAN."], "structure": {"about": "The relaxed slab. Its first 42 atoms and its next 60 are perfect crystal, which the lower and the upper lead continue.", "cell_A": [[12.4549, 0.0, 0.0], [6.0339, 10.9172, 0.0], [0.0, 0.0, 33.0]], "atoms_A": [["Si", 14.175, 5.203, 8.632], ["Si", 13.203, 9.882, 8.632], ["Si", 6.196, 3.643, 8.632], ["Si", 5.224, 8.322, 8.632], ["Si", 10.672, 2.084, 8.632], ["Si", 9.7, 6.763, 8.632], ["Si", 2.693, 0.524, 8.632], ["Si", 13.265, 2.595, 8.632], ["Si", 12.292, 7.274, 8.632], ["Si", 5.286, 1.035, 8.632], ["Si", 4.313, 5.714, 8.632], ["Si", 15.796, 10.393, 8.632], ["Si", 8.789, 4.155, 8.632], ["Si", 7.817, 8.833, 8.632], ["Ti", 11.482, 4.679, 8.627], ["Ti", 10.51, 9.358, 8.627], ["Ti", 3.503, 3.119, 8.627], ["Ti", 14.986, 7.798, 8.627], ["Ti", 7.979, 1.56, 8.627], ["Ti", 7.006, 6.238, 8.627], ["Ti", 0.0, 0.0, 8.627], ["Si", 2.562, 4.155, 6.5], ["Si", 14.044, 8.833, 6.5], ["Si", 7.038, 2.595, 6.5], ["Si", 6.065, 7.274, 6.5], ["Si", 11.513, 1.035, 6.5], ["Si", 10.541, 5.714, 6.5], ["Si", 9.568, 10.393, 6.5], ["Si", 12.424, 3.643, 6.5], ["Si", 11.451, 8.322, 6.5], ["Si", 4.445, 2.084, 6.5], ["Si", 15.927, 6.763, 6.5], ["Si", 8.921, 0.524, 6.5], ["Si", 7.948, 5.203, 6.5], ["Si", 6.975, 9.882, 6.5], ["Ti", 13.234, 6.238, 6.505], ["Ti", 6.227, 0.0, 6.505], ["Ti", 5.255, 4.679, 6.505], ["Ti", 16.737, 9.358, 6.505], ["Ti", 9.731, 3.119, 6.505], ["Ti", 8.758, 7.798, 6.505], ["Ti", 1.752, 1.56, 6.505], ["Ti", 3.28, 4.464, 23.903], ["Ti", 6.199, 3.736, 23.903], ["Ti", 9.118, 3.008, 23.903], ["Ti", 12.037, 2.28, 23.903], ["Ti", 2.501, 1.552, 23.903], ["Ti", 5.421, 0.824, 23.903], ["Ti", 8.34, 0.097, 23.903], ["Ti", 17.293, 10.286, 23.903], ["Ti", 7.757, 9.558, 23.903], ["Ti", 10.676, 8.83, 23.903], ["Ti", 13.595, 8.103, 23.903], ["Ti", 16.514, 7.375, 23.903], ["Ti", 6.978, 6.647, 23.903], ["Ti", 9.897, 5.919, 23.903], ["Ti", 12.816, 5.191, 23.903], ["N", 4.35, 2.644, 23.903], ["N", 7.269, 1.916, 23.903], ["N", 10.188, 1.188, 23.903], ["N", 0.653, 0.461, 23.903], ["N", 9.606, 10.65, 23.903], ["N", 12.525, 9.922, 23.903], ["N", 15.444, 9.194, 23.903], ["N", 5.908, 8.467, 23.903], ["N", 8.827, 7.739, 23.903], ["N", 11.746, 7.011, 23.903], ["N", 14.665, 6.283, 23.903], ["N", 5.129, 5.555, 23.903], ["N", 8.048, 4.827, 23.903], ["N", 10.967, 4.1, 23.903], ["N", 13.886, 3.372, 23.903], ["Ti", 4.35, 2.644, 26.014], ["Ti", 7.269, 1.916, 26.014], ["Ti", 10.188, 1.188, 26.014], ["Ti", 0.653, 0.461, 26.014], ["Ti", 9.606, 10.65, 26.014], ["Ti", 12.525, 9.922, 26.014], ["Ti", 15.444, 9.194, 26.014], ["Ti", 5.908, 8.467, 26.014], ["Ti", 8.827, 7.739, 26.014], ["Ti", 11.746, 7.011, 26.014], ["Ti", 14.665, 6.283, 26.014], ["Ti", 5.129, 5.555, 26.014], ["Ti", 8.048, 4.827, 26.014], ["Ti", 10.967, 4.1, 26.014], ["Ti", 13.886, 3.372, 26.014], ["N", 5.421, 0.824, 26.014], ["N", 8.34, 0.097, 26.014], ["N", 17.293, 10.286, 26.014], ["N", 7.757, 9.558, 26.014], ["N", 10.676, 8.83, 26.014], ["N", 13.595, 8.103, 26.014], ["N", 16.514, 7.375, 26.014], ["N", 6.978, 6.647, 26.014], ["N", 9.897, 5.919, 26.014], ["N", 12.816, 5.191, 26.014], ["N", 3.28, 4.464, 26.014], ["N", 6.199, 3.736, 26.014], ["N", 9.118, 3.008, 26.014], ["N", 12.037, 2.28, 26.014], ["N", 2.501, 1.552, 26.014], ["Si", 9.617, 10.319, 14.927], ["Si", 15.729, 6.638, 15.17], ["Si", 14.106, 9.024, 15.204], ["Si", 6.955, 2.515, 14.875], ["Si", 8.618, 8.051, 14.727], ["Si", 11.582, 1.231, 15.111], ["Si", 11.708, 4.086, 14.806], ["Si", 6.904, 10.108, 14.958], ["Si", 2.433, 4.045, 14.977], ["Si", 11.696, 8.209, 15.112], ["Si", 4.483, 2.228, 14.841], ["Si", 5.631, 7.235, 15.107], ["Si", 8.914, 0.529, 15.034], ["Si", 7.777, 5.101, 14.958], ["Ti", 2.07, 1.452, 15.301], ["Ti", 13.191, 6.038, 15.298], ["Ti", 6.06, 0.077, 15.15], ["Ti", 5.289, 4.617, 15.051], ["Ti", 16.823, 9.529, 15.28], ["Ti", 9.447, 3.046, 15.336], ["Ti", 10.038, 6.047, 15.504], ["Si", 2.187, 2.817, 12.934], ["Si", 13.685, 7.566, 13.068], ["Si", 6.675, 1.244, 12.871], ["Si", 5.718, 6.002, 12.923], ["Si", 17.205, 10.724, 13.018], ["Si", 10.05, 4.452, 13.047], ["Si", 9.352, 9.167, 12.743], ["Si", 1.358, 0.326, 12.898], ["Si", 12.837, 4.976, 12.886], ["Si", 11.818, 9.58, 12.975], ["Si", 4.782, 3.426, 12.83], ["Si", 16.279, 8.071, 13.012], ["Si", 9.264, 1.821, 12.956], ["Si", 8.294, 6.433, 12.938], ["Ti", 11.967, 2.367, 12.909], ["Ti", 10.983, 7.034, 12.925], ["Ti", 4.012, 0.78, 12.855], ["Ti", 15.448, 5.445, 12.929], ["Ti", 14.512, 10.138, 12.922], ["Ti", 7.446, 3.867, 12.826], ["Ti", 6.552, 8.565, 12.965], ["Si", 3.04, 1.823, 10.759], ["Si", 14.498, 6.519, 10.811], ["Si", 7.547, 0.231, 10.769], ["Si", 6.521, 4.955, 10.753], ["Si", 5.568, 9.623, 10.826], ["Si", 10.998, 3.395, 10.807], ["Si", 10.075, 8.014, 10.736], ["Si", 12.911, 1.315, 10.775], ["Si", 11.938, 5.979, 10.796], ["Si", 11.008, 10.637, 10.761], ["Si", 3.924, 4.457, 10.76], ["Si", 15.479, 9.092, 10.802], ["Si", 8.461, 2.845, 10.758], ["Si", 7.475, 7.556, 10.779], ["Ti", 13.708, 3.891, 10.787], ["Ti", 12.761, 8.565, 10.811], ["Ti", 5.746, 2.335, 10.766], ["Ti", 4.764, 7.036, 10.809], ["Ti", 10.233, 0.781, 10.812], ["Ti", 9.24, 5.452, 10.806], ["Ti", 8.269, 10.147, 10.761], ["Ti", 12.572, 9.84, 17.638], ["Ti", 15.36, 9.156, 17.699], ["Ti", 5.896, 8.407, 17.625], ["Ti", 8.799, 7.792, 17.629], ["Ti", 11.779, 7.105, 17.671], ["Ti", 14.744, 6.297, 17.709], ["Ti", 5.108, 5.648, 17.667], ["Ti", 7.965, 4.854, 17.539], ["Ti", 11.08, 4.123, 17.536], ["Ti", 13.911, 3.463, 17.503], ["Ti", 4.362, 2.689, 17.519], ["Ti", 7.313, 1.844, 17.495], ["Ti", 10.188, 1.081, 17.352], ["Ti", 0.533, 0.373, 17.404], ["Ti", 9.655, 10.629, 17.555], ["N", 13.615, 8.074, 17.705], ["N", 16.501, 7.381, 17.729], ["N", 6.995, 6.661, 17.667], ["N", 9.926, 5.955, 17.506], ["N", 12.886, 5.301, 17.497], ["N", 3.306, 4.472, 17.634], ["N", 6.151, 3.777, 17.488], ["N", 9.182, 3.005, 17.434], ["N", 12.078, 2.332, 17.608], ["N", 2.435, 1.539, 17.405], ["N", 5.475, 0.754, 17.428], ["N", 8.334, 0.066, 17.704], ["N", 17.209, 10.152, 17.486], ["N", 7.744, 9.524, 17.642], ["N", 10.655, 8.85, 17.681], ["Ti", 13.581, 8.101, 19.75], ["Ti", 16.517, 7.379, 19.756], ["Ti", 6.996, 6.652, 19.709], ["Ti", 9.9, 5.91, 19.609], ["Ti", 12.828, 5.182, 19.64], ["Ti", 3.294, 4.433, 19.691], ["Ti", 6.209, 3.733, 19.618], ["Ti", 9.145, 2.989, 19.529], ["Ti", 12.035, 2.276, 19.594], ["Ti", 2.456, 1.547, 19.531], ["Ti", 5.437, 0.825, 19.596], ["Ti", 8.347, 0.127, 19.702], ["Ti", 17.296, 10.313, 19.623], ["Ti", 7.748, 9.573, 19.68], ["Ti", 10.656, 8.833, 19.704], ["N", 14.669, 6.274, 19.743], ["N", 5.139, 5.545, 19.708], ["N", 8.061, 4.814, 19.642], ["N", 10.974, 4.101, 19.636], ["N", 13.893, 3.368, 19.642], ["N", 4.351, 2.629, 19.621], ["N", 7.274, 1.923, 19.622], ["N", 10.197, 1.191, 19.633], ["N", 0.644, 0.462, 19.624], ["N", 9.6, 10.669, 19.652], ["N", 12.523, 9.934, 19.71], ["N", 15.448, 9.202, 19.738], ["N", 5.903, 8.476, 19.699], ["N", 8.826, 7.739, 19.688], ["N", 11.739, 7.003, 19.719], ["Ti", 14.665, 6.27, 21.808], ["Ti", 5.143, 5.541, 21.801], ["Ti", 8.062, 4.811, 21.78], ["Ti", 10.963, 4.093, 21.78], ["Ti", 13.887, 3.354, 21.79], ["Ti", 4.351, 2.631, 21.756], ["Ti", 7.268, 1.928, 21.775], ["Ti", 10.198, 1.206, 21.819], ["Ti", 0.655, 0.471, 21.804], ["Ti", 9.601, 10.673, 21.777], ["Ti", 12.512, 9.936, 21.81], ["Ti", 15.446, 9.208, 21.811], ["Ti", 5.908, 8.476, 21.807], ["Ti", 8.826, 7.733, 21.8], ["Ti", 11.735, 6.999, 21.802], ["N", 3.282, 4.451, 21.8], ["N", 6.202, 3.729, 21.769], ["N", 9.122, 3.004, 21.749], ["N", 12.038, 2.281, 21.764], ["N", 2.499, 1.553, 21.753], ["N", 5.423, 0.831, 21.766], ["N", 8.342, 0.108, 21.802], ["N", 17.295, 10.297, 21.77], ["N", 7.757, 9.567, 21.792], ["N", 10.672, 8.84, 21.807], ["N", 13.591, 8.102, 21.829], ["N", 16.518, 7.375, 21.831], ["N", 6.983, 6.641, 21.808], ["N", 9.895, 5.913, 21.775], ["N", 12.816, 5.183, 21.777]]}, "run_times": ["r²SCAN relaxation of a bulk crystal, in our DFT code, 2 runs (2 to 6 atoms): 6 to 27 s each on 8 vCPUs (AMD EPYC).", "r²SCAN relaxation of the bulk crystals on their common plane lattice, in our DFT code (6 atoms): 91 s on 16 vCPUs (AMD EPYC).", "search for the stack's forms with the learned potentials PET-MAD-XS and PET-MAD, 6 runs (255 atoms): 1,195 to 3,353 s each on 16 vCPUs (AMD EPYC, Intel Xeon).", "r²SCAN relaxation of the stack, in our DFT code, 8 runs (252 to 258 atoms): 27 to 139 s each on one H200.", "r²SCAN single point of a strained bulk crystal, in our DFT code, 2 runs (2 to 6 atoms): 52 to 67 s each on 16 vCPUs (AMD EPYC).", "r²SCAN single point, in our DFT code, 5 runs (105 to 255 atoms): 42 to 138 s each on one H200.", "r²SCAN relaxation of one of the parted halves, in our DFT code, 3 runs (105 to 150 atoms): 15 to 19 s each on one H200.", "PBEsol relaxation of a bulk crystal, in our DFT code, 2 runs (2 to 6 atoms): 9 to 28 s each on 16 vCPUs (AMD EPYC).", "PBEsol single point, in our DFT code, 3 runs (105 to 255 atoms): 15 to 56 s each on one H200.", "RPBE relaxation of a bulk crystal, in our DFT code, 2 runs (2 to 6 atoms): 12 to 38 s each on 16 vCPUs (AMD EPYC).", "RPBE single point, in our DFT code, 3 runs (105 to 255 atoms): 17 to 58 s each on one H200.", "r²SCAN transmission in our DFT code, 2 runs (510 atoms): 332 to 344 s each on one H200.", "PBEsol transmission in our DFT code (510 atoms): 307 s on one H200.", "LAK transmission in our DFT code (510 atoms): 426 s on one H200."]}